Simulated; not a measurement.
{"formula": "IrPTe", "space_group": "Pbca", "property": "point defect", "of": {"defect": "interstitial H"}, "method": {"name": "r²SCAN supercell at one k-point, searched from several starting structures in PBEsol, corrected for its size, and set against HSE06's band edges", "program": "VASP 6.6.1, with our DFT code for the band edges and the permittivity, and pydefect 0.10.1 for the correction", "known_error": "Hydrogen's levels were 0.07 eV from measured ones on average in eight semiconductors; formation energies were 0.5 eV off for Schottky and Frenkel pairs, nearly all in halides, and a like calculation of neutral oxygen vacancies was 0.8 eV off."}, "notes": ["Charges from +1 to −1 were calculated, in a supercell of 96 atoms whose images lie 12.2 Å apart. There, at one mean-value k-point, away from Γ, VASP relaxed 13 defect structures with PBEsol, and then, with r²SCAN, the best at each charge that the defect held. A relaxation stops, often at its first step in the second functional, once it is predicted to gain under 4 meV more in the first or 8 meV in the second, and that gain is counted. One that runs out of steps may have up to 50 meV left. The size correction (after Kumagai and Oba) uses a static permittivity of 20 to 24 by axis.", "H₂ is taken as no richer than at 1000 K and 1 bar, and all else is at 0 K.", "Only its likeliest places were calculated, so a lower one may have been missed. Only the nearest neighbours are listed, so longer bonds may be left out.", "The remaining notes are on the crystal's structure and ground state.", "A real form can lie above another if it is made at high pressure or temperature. DFT can also misrank two forms, as r²SCAN puts rutile above anatase, and hcp Co above bcc."], "caution": "The crystal's structure or ground state is in some doubt; see the notes after the results.", "values": {"host_band_gap_eV": 1.53, "stable_charges": [1, -1], "transition_levels": [{"charges": "+1/-1", "above_valence_band_eV": 1.16, "below_conduction_band_eV": 0.38}], "formation_energy_with_fermi_level_at_valence_band_top_eV": {"+1": 1.01, "-1": 3.32}, "formation_energy_with_fermi_level_in_mid_gap_eV": 1.78, "growth_for_these_energies": {"favours_the_defect": "most", "chemical_potentials_from_elements_at_0_K_eV": {"H": -0.71}, "in_equilibrium_with": ["H₂ gas at 1000 K and 1 bar"]}}, "structure": {"cell": {"a": 6.069, "b": 6.089, "c": 12.305}, "sites": [["Ir", "8c", 0.0209, 0.174, 0.1418], ["P", "8c", 0.123, 0.5455, 0.1898], ["Te", "8c", 0.1197, 0.2112, 0.9271]], "relaxed_in": "r²SCAN", "starting_structure": "a calculated one from the Materials Project"}, "ground_state": {"method": "r²SCAN", "program": "our DFT code", "energy_above_hull_meV_per_atom": 36, "magnetic_order": "none"}, "notes_on_the_results": {"notes": ["Aligned by the mean electrostatic potential, HSE06's valence-band top lies 0.38 eV below r²SCAN's, and its conduction-band bottom 0.10 eV above r²SCAN's, whose gap is 1.05 eV with the supercell's settings. These values leave out spin–orbit coupling, which hardly changes the ground state's gap. Unless it is said below, a deep level stays put while those edges move, so its depth changes by that edge's shift.", "The level (+1/−1) takes more than one electron at once (negative U), and there the charge 0 lies 0.36 eV higher by a hydrogen-like estimate.", "At a charge of +1, it has 1 Ir at 1.58 Å. At a charge of −1, it has 1 P at 1.40 Å.", "The remaining notes are on the crystal's structure and ground state.", "Another structure of this formula, one built by analogy with a form of IrAsTe, in space group P2_13, lies 28 meV per atom below the crystal.", "Without spin–orbit coupling, a narrow gap in r²SCAN of a compound of Sb, Te, Hg or Tl can be too wide as well as too narrow."]}, "run_times": {"this_property": ["Our DFT code, r²SCAN single point (24 atoms, 24 k-points): 15 s on 4 vCPUs (AMD EPYC).", "Our DFT code, HSE06 single point with band energies (24 atoms, 75 k-points, bands at 4 k-points): 6.2 min on 32 vCPUs (AMD EPYC).", "Our DFT code, r²SCAN single point with band energies (24 atoms, 75 k-points, bands at 4 k-points): 10 s on 16 vCPUs (AMD EPYC).", "Our DFT code, r²SCAN DFPT Γ-point phonons, permittivity and Born charges with their ground state (24 atoms, 48 k-points, further k-points of its own for the field's response): 3.3 min on 16 vCPUs (AMD EPYC).", "pydefect, finite-size charge corrections, 13 runs: 2 s each on 4 vCPUs (Intel Xeon), summing to 26 s.", "Its runs, timed or not, include those on the perfect crystal, and any on an element, but not those behind its hull of competing phases."]}}